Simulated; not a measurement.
{"formula": "SrCo2SbF8", "space_group": "P-1", "property": "orbital make-up of the electronic states", "method": {"name": "r²SCAN+U (U = 2.3 eV on Co), with Löwdin's projections of the states", "program": "our DFT code", "known_error": "In our tests on eleven compounds of Cr to Ni, VASP's U, which acts on other orbitals than our DFT code's, gave the d states 1 to 9 points more of the valence edge, in one made the lowest empty state another band's, and moved the d states' centre up by up to 0.4 eV and the anion's p down by up to 0.6 in the five where those were compared, while another choice of orbitals often changes a share by 10 to 60% of itself."}, "notes": ["Our DFT code projects the states on free atoms' orbitals, made orthogonal by Löwdin's method, and our own script averages over energy, so counts and shares are approximate.", "A shell's centre is the mean energy of the middle 80% of its filled states, over all its element's atoms, and its marks are the means around their 10% and 90% points. Its count includes its share of the bonds, so a formally empty shell has one too.", "What a shell has below the lowest energy that is counted, as in the 2s bands of N, O and F, is left out, so its count can be short.", "Energies are from the Fermi level, and states are counted down to −12 eV, or −17 for Sb 5s. A shell may have gaps between its marks, so its centre is a mean and needn't be a level. Weight in a distant band can pull a mark far out, and the centre too.", "The U lowers the filled states of the shell that it acts on and raises the empty ones, so these figures depend on its size.", "Densities of states are of both spins, and are converged to about 5%, except beside narrow peaks and in dips. Those at the Fermi level are averaged over about 0.1 eV, so beside a steep edge they take in its tail.", "The rest of the states lies in shells that aren't named, such as most elements' outer s, or in no orbital, as between the atoms. Most metals' empty p shells aren't projected on, so their neighbours' counts and shares take in part of that weight.", "The empty d shell of Sr is projected on for the shares, and not for the counts.", "The d shell of Sr is wide enough to take in part of the neighbours' states, so its weight at the Fermi level can be too high.", "These states are calculated without spin–orbit coupling, which would split Sb 5p.", "The remaining notes are on the crystal's structure and ground state.", "r²SCAN+U can choose the wrong magnetic order, or give one to a crystal that really has none."], "caution": "The crystal's structure or ground state is in some doubt; see the notes after the results.", "structure": {"cell": {"a": 4.02, "b": 5.385, "c": 7.757, "alpha": 83.99, "beta": 88.63, "gamma": 83.01}, "sites": [["Sr", "1a", 0, 0, 0], ["Co", "2i", 0.4627, 0.4656, 0.2243], ["Sb", "1b", 0, 0, 0.5], ["F", "2i", 0.0586, 0.7308, 0.7568], ["F", "2i", 0.0877, 0.752, 0.2844], ["F", "2i", 0.443, 0.2386, 0.4618], ["F", "2i", 0.4517, 0.2693, 0.9901]], "relaxed_in": "r²SCAN+U (U = 2.3 eV on Co)", "starting_structure": "a calculated one from the Alexandria database"}, "values": {"filled_shells": {"Co 3d": {"electrons_per_atom": 7.5, "centre_eV": -3.41, "lower_mark_eV": -6.2, "upper_mark_eV": -1.7}, "Sb 5s": {"electrons_per_atom": 1.9, "centre_eV": -9.39, "lower_mark_eV": -12.5, "upper_mark_eV": -4.0}, "Sb 5p": {"electrons_per_atom": 1.0, "centre_eV": -8.78, "lower_mark_eV": -9.3, "upper_mark_eV": -6.4}, "F 2p": {"electrons_per_atom": 5.6, "centre_eV": -7.31, "lower_mark_eV": -8.8, "upper_mark_eV": -5.9}}, "states_at_the_fermi_level_per_eV_per_atom": 0.55, "mean_states_per_eV_per_atom_in_ranges_from_the_fermi_level": {"−1.5 to 0 eV": 0.056, "−0.3 to 0 eV": 0.28, "0 to 0.3 eV": 0.28, "0 to 1.5 eV": 0.18}, "shares_at_the_fermi_level_percent": {"Co 3d": 92, "F 2p": 3, "Sb 5p": 2, "the rest": 3}, "states_at_the_fermi_level_per_eV_per_atom_of_its_element": {"Sr 4d": 0.018, "Co 3d": 3.01, "Sb 5s": 0.003, "Sb 5p": 0.12, "F 2p": 0.023}}, "ground_state": {"method": "r²SCAN+U", "program": "our DFT code", "energy_above_hull_meV_per_atom": 281, "magnetic_order": "ferromagnetic", "kind_of_order_is_decided_in_this_method": false}, "notes_on_the_results": {"notes": ["Within 1.5 eV of the Fermi level the density of states, per eV and atom and averaged over about 0.1 eV, is highest (0.55) at the Fermi level. It stays above half of that from −0.13 to +0.13 eV. Unaveraged, it is under 0.002, as in a gap or a very light band, from about −2.13 to −0.23 eV.", "The remaining notes are on the crystal's structure and ground state.", "The magnetic order is undecided, since the lowest states are too close to rank with confidence.", "The electrons with a U may settle in several states, and this is the lowest that a search found in this cell.", "The ground state's Fermi level lies about 0.2 eV above a gap of about 1.9 eV, with 1 electron between them for every 12 atoms, and about 0.2 eV below a gap of about 0.4 eV, with 1 hole between them for every 12 atoms.", "The crystal comes out as a metal with its U, which suits insulators: a U favours moments, and an order of charges or orbitals that would open a gap can be missed."]}, "run_times": {"this_property": ["Our DFT code, r²SCAN+U single point with density of states, 2 runs (12 atoms, 315 k-points, 1,989-point k-mesh for the density of states, spin-polarised): 2.1 to 2.3 min each on 16 vCPUs (AMD EPYC).", "Of these, the runs added for the analysis of the shells (methods run: r²SCAN+U) used 37 vCPU-minutes.", "Of these, the runs added for the analysis of the Fermi level (methods run: r²SCAN+U) used 34 vCPU-minutes.", "A calculation may also rest on runs that weren't added for it."]}}